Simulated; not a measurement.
{"formula": "CaGa2Se2S2", "space_group": "Cccm", "property": "elastic stiffness", "method": {"name": "r²SCAN, from the stresses under strains of about 1% with the atoms relaxed, at 0 K", "program": "dft", "known_error": "In our tests of r²SCAN on semiconductors and insulators without moments, the bulk modulus was typically 6% from the measured one (167 crystals), and the shear modulus 4%, mostly too high (57)."}, "notes": ["The constants are the independent ones, in Voigt's notation, with x along a and y in the plane of a and b.", "The first three moduli are a polycrystal's, as Hill's means of Reuss's and Voigt's bounds, and they give the sound speeds and the Debye temperature. The hydrostatic bulk modulus is a single crystal's, in the limit of zero pressure. The minimum conductivity is Cahill's estimate of what vibrations alone would carry in the same solid fully disordered, at high temperature, and isn't the crystal's.", "An elastically stable crystal can still have unstable vibrations.", "The remaining notes are on the crystal's structure and ground state.", "The gap in r²SCAN is typically 20 to 30% too narrow, by our tests."], "caution": "Some of these results are doubtful; see the notes after them.", "structure": {"cell": {"a": 6.151, "b": 10.513, "c": 10.366}, "sites": [["Ca", "4a", 0, 0, 0.25], ["Ga", "8l", 0.0088, 0.2627, 0], ["Se", "8l", 0.2326, 0.9226, 0], ["S", "8k", 0.25, 0.25, 0.168]], "relaxed_in": "r²SCAN", "starting_structure": "a calculated one, made by putting other elements into a structure from the Materials Project or the Crystallography Open Database and relaxing it with the learned potential PET-OMat"}, "values": {"bulk_modulus_GPa": 38.9, "shear_modulus_GPa": 16.6, "young_modulus_GPa": 43.7, "poisson_ratio": 0.31, "elastically_stable": true, "elastic_constants_GPa": {"C11": 120, "C12": 19.9, "C13": 16.9, "C22": 63.1, "C23": 17.4, "C33": 70.3, "C44": 3.1, "C55": 17.6, "C66": 27.9}, "density_g_per_cm3": 3.98, "hydrostatic_bulk_modulus_GPa": 37.5, "bulk_modulus_bounds_GPa": [37.5, 40.2], "shear_modulus_bounds_GPa": [10.3, 23.0], "universal_anisotropy_index": 6.2, "bulk_over_shear_modulus": 2.34, "young_moduli_along_x_y_z_GPa": [112, 56.7, 64.4], "linear_compressibilities_along_x_y_z_per_TPa": [5.01, 11.5, 10.2], "longitudinal_sound_speed_km_per_s": 3.92, "transverse_sound_speed_km_per_s": 2.04, "mean_sound_speed_km_per_s": 2.29, "debye_temperature_K": 236, "minimum_lattice_thermal_conductivity_W_per_m_K": 0.54}, "ground_state": {"method": "r²SCAN", "program": "dft", "energy_above_hull_meV_per_atom": 27, "magnetic_order": "none"}, "notes_on_the_results": {"notes": ["The crystal is so anisotropic that its polycrystal's shear modulus, and what follows from that, is only a rough guide."]}, "run_times": {"this_property": ["r²SCAN relaxation in a fixed cell for the elastic constants, 7 runs (14 atoms, 75 k-points): from 9 s (2 steps) to 16 s (5 steps) on 16 vCPUs (AMD EPYC), summing to 1.7 min."]}}